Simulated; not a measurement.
{"formula": "Ba3AgFe2O9", "space_group": "P-3m1", "property": "band gap", "method": {"name": "HSE06, without phonons or spin–orbit coupling", "program": "dft", "known_error": "In our tests HSE06 left no gap in two magnets that are measured to have one of about 1 eV or more."}, "notes": ["The calculation keeps the crystal's symmetry, so it could miss a gap that needs orbitals or charges to order, or atoms to pair.", "The remaining notes are on the crystal's structure and ground state.", "r²SCAN+U can choose the wrong magnetic order, or give one to a crystal that really has none."], "caution": "The crystal's structure or ground state is in some doubt; see the notes after the results.", "structure": {"cell": {"a": 5.678, "c": 6.955}, "sites": [["Ag", "1a", 0, 0, 0], ["Ba", "1b", 0, 0, 0.5], ["Ba", "2d", "1/3", "2/3", 0.1671], ["Fe", "2d", "1/3", "2/3", 0.6636], ["O", "3f", 0.5, 0, 0.5], ["O", "6i", 0.1742, 0.8258, 0.82]], "relaxed_in": "r²SCAN+U (U = 2.5 eV on Fe)", "starting_structure": "a calculated one from the Alexandria database"}, "values": {"band_gap_eV": 0.0, "sizes_of_the_largest_moments_within_atomic_spheres_μB": {"Fe": 3.44, "O": 0.14}}, "ground_state": {"method": "r²SCAN+U", "program": "dft", "energy_above_hull_meV_per_atom": 80, "band_gap_eV": 0.0, "magnetic_order": "antiferromagnetic"}, "notes_on_the_results": {"notes": ["The valence and conduction bands overlap, by at least 0.19 eV.", "The remaining notes are on the crystal's structure and ground state.", "The crystal comes out as a metal with its U, which suits insulators: a U favours moments, and an order of charges or orbitals that would open a gap can be missed."]}, "run_times": {"this_property": ["HSE06 single point with band energies, 2 runs (30 atoms, 50 k-points, bands at 9 k-points, spin-polarised): 97 s to 2.0 min each on 32 vCPUs (AMD EPYC).", "PBEsol+U single point, 6 runs (30 atoms, 9 k-points, spin-polarised): 12 to 25 s each on 4 vCPUs (AMD EPYC), summing to 2.1 min.", "PBEsol+U search for the lowest filling of the orbitals (30 atoms, 9 k-points, spin-polarised, light settings): 10 s on 4 vCPUs (AMD EPYC).", "Together these used 2.1 vCPU-hours."]}}